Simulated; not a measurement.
{"formula": "Tb2Rh3Si5", "space_group": "C2/c", "property": "relaxed structure and formation energy", "method": {"name": "r²SCAN", "program": "our DFT code", "known_error": "On compounds of trivalent lanthanides with 4f in the core in our tests, it missed measured volumes by 1.5% and five formation enthalpies by 0.1 eV per atom on average. Its competing phases and elements may have used one too. Put on one zero, their energies agreed within 0.13 meV per atom in nine of ten, but about one magnetic run in fifty ended in another state."}, "notes": ["A learned potential took the relaxation's first steps, and DFT finished it. No distortion of lower symmetry was looked for, except any that an order of spins or orbitals brings, so the crystal may be unstable against one.", "The hull is built from a list of measured and predicted phases of these elements, in the same method. Most of those were relaxed by a learned potential and then loosely by DFT, which in a few left the potential's cell as it was.", "The states at the Fermi level are averaged over about 0.1 eV.", "A label such as Rh1 counts that element's sites, in the structure's order.", "The formation energy is relative to hcp Tb (taken without spin, though weak 5d moments would lower it by about 20 meV per atom), fcc Rh and diamond Si.", "Tb is calculated as trivalent, with its 4f electrons held in the core, so their moment and levels are left out. Its PAW file is pslibrary's, regenerated with an added f projector that was set by agreement with VASP.", "Holding 4f in the core leaves false steps in formation energy from one lanthanide to the next. The energy above the hull mostly cancels these steps. A frozen 4f shell overstates the lanthanides' contraction. In our r²SCAN tests against measured cells, insulators' volumes were typically 2% too large with Pr or Nd and 1 to 2% too small with Dy to Tm, against 0.5% too large with Y, La or Lu."], "structure": {"cell": {"a": 11.083, "b": 11.772, "c": 5.669, "beta": 118.29}, "sites": [["Tb", "8f", 0.2327, 0.1338, 0.2384], ["Rh", "4e", 0, 0.5021, 0.25], ["Rh", "8f", 0.1009, 0.1394, 0.6262], ["Si", "4e", 0, 0.0114, 0.25], ["Si", "4e", 0, 0.2757, 0.25], ["Si", "4e", 0, 0.7113, 0.25], ["Si", "8f", 0.1609, 0.3954, 0.1605]], "relaxed_in": "r²SCAN", "before_relaxation": {"source": "a calculated one from the Materials Project", "space_group": "C2/c", "cell": {"a": 11.083, "b": 11.782, "c": 5.668, "beta": 118.21}, "sites": [["Tb", "8f", 0.2326, 0.1337, 0.2387], ["Rh", "4e", 0, 0.5023, 0.25], ["Rh", "8f", 0.1007, 0.1394, 0.6265], ["Si", "4e", 0, 0.0117, 0.25], ["Si", "4e", 0, 0.2759, 0.25], ["Si", "4e", 0, 0.7109, 0.25], ["Si", "8f", 0.1611, 0.3955, 0.1607]]}}, "values": {"formation_energy_eV_per_atom": -1.04, "energy_above_hull_meV_per_atom": 0, "band_gap_eV": 0.0, "states_at_fermi_level_per_eV_per_atom": 0.38, "unenhanced_sommerfeld_coefficient_mJ_per_K2_per_mol_of_atoms": 0.9, "density_g_per_cm3": 7.82, "volume_Å3_per_atom": 16.28, "magnetic_order_without_4f_moments": "none", "dimensions_of_bonding": 3, "is_polar": false, "nearest_neighbours_Å": {"Rh–Si": 2.36, "Tb–Si": 2.98}, "neighbours": {"Tb": "10 Si at 2.98 to 3.30 Å and 7 Rh at 3.06 to 3.46 Å", "Rh1": "6 Si at 2.42 to 2.67 Å, 2 Rh at 2.83 Å and 4 Tb (2 at 3.32 and 2 at 3.41 Å)", "Rh2": "5 Si at 2.36 to 2.47 Å, 4 Tb at 3.06 to 3.27 Å and 1 Rh at 3.15 Å", "Si1": "4 Rh (2 at 2.37 and 2 at 2.41 Å), 3 Si (2 at 2.85 and 1 at 3.11 Å) and 4 Tb (2 at 2.98 and 2 at 3.24 Å)", "Si2": "3 Rh (2 at 2.47 and 1 at 2.67 Å), 4 Si (2 at 2.51 and 2 at 2.84 Å) and 4 Tb (2 at 3.10 and 2 at 3.19 Å) [1 more Si at 3.11 Å]", "Si3": "3 Rh (2 at 2.36 and 1 at 2.46 Å), 4 Si (2 at 2.50 and 2 at 2.84 Å) and 4 Tb (2 at 3.07 and 2 at 3.30 Å)", "Si4": "3 Rh (1 at 2.36, 1 at 2.42 and 1 at 2.47 Å), 2 Si at 2.50 and 2.51 Å and 4 Tb at 2.99 to 3.16 Å"}, "shortest_distances_of_other_pairs_Å": {"Tb–Tb": 3.92}, "lowest_mixture_of_other_formulas": [{"formula": "TbRhSi3", "space_group": "I4mm", "share_of_atoms": 0.5, "formation_energy_eV_per_atom": -0.82, "structure_is_from": "the Materials Project"}, {"formula": "TbRh2Si2", "space_group": "I4/mmm", "share_of_atoms": 0.5, "formation_energy_eV_per_atom": -1.203, "structure_is_from": "the Materials Project"}], "energy_above_that_mixture_meV_per_atom": -29}, "notes_on_the_results": {"notes": ["Another structure of this formula, one built by analogy with a form of Dy₂Rh₃Si₅, in space group Ibam, lies 1 meV per atom above the crystal, which counts as a tie, and has nearly the same volume.", "The relaxed crystal is itself among the listed phases, one from the Materials Project, and the Materials Project or the COD lists a sample in its space group.", "No lower state came from starting with parallel or opposed spins."]}, "run_times": {"relaxation_and_ground_state": ["The learned potential PET-OMat, first guess at the structure, which DFT may not use (20 atoms): 8 s on 4 vCPUs (AMD EPYC).", "Our DFT code, r²SCAN single point (20 atoms, 32 k-points, spin-polarised): 26 s on 4 vCPUs (AMD EPYC).", "Our DFT code, r²SCAN single point, 11 runs: from 10 s (20 atoms, 96 k-points, light settings) to 63 s (40 atoms, 72 k-points, spin-polarised, light settings) on 16 vCPUs, summing to 5.0 min.", "Our DFT code, r²SCAN relaxation (20 atoms, 144 k-points, 6 steps): 41 s on 16 vCPUs (Intel Xeon).", "Our DFT code, r²SCAN single point with band energies (20 atoms, 144 k-points, bands at 217 k-points): 52 s on 16 vCPUs (Intel Xeon).", "Together these used 1.8 vCPU-hours."]}}